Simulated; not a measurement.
{"material": "amorphous B₅₄Mg₄₆ oxynitride with 21% N", "family": "silicate glasses and oxynitrides", "design": {"base": "B", "second": "Mg", "second_percent": 46, "third": null, "third_percent": 0, "fourth": null, "fourth_percent": 0, "nitrogen": 21}, "nominal_atomic_percent": {"B": 25.12, "Mg": 21.4, "N": 11.23, "O": 42.24}, "method": "One cell of this glass, which learned potentials quenched from the melt and DFT then relaxed. One cell's values scatter about the glass's. Springs kept the hot anions from pairing. So fast a quench leaves more disorder than a real glass has, and the composition may really crystallise or unmix. VASP then calculated the cells in r²SCAN+rVV10 at one k-point, without spin. A cell counts as relaxed if no force is over 0.15 eV/Å. A learned potential proposes how the ions follow a strain or a field, and directions in which it slides are pinned. That can leave one cell's modulus a fifth too high. The moduli are Voigt's averages, an upper bound. Neighbours are counted within 1.32 times the cation's usual distance to its three nearest anions, and their means are over the cations. The mean bond length averages each kind of bond's median. The formation energy is from the elements' crystals and molecules, whose runs had their own cutoff and k-meshes, with no correction. The electrons' responses are plain r²SCAN's. The spectrum is of independent electrons on a finer mesh, with the empty bands raised by HSE06's shift. Tauc's line is fitted where α is 30,000 to 200,000 per cm, and no gap is given where it ends well below the cells' lowest transitions. The index is at 633 nm, from ε∞ in a finite field, with that spectrum's dispersion.", "check_against_measurements": {"summary": "Against measurements on dense films and bulk glasses of oxides and oxynitrides, this method's mean error, and its root-mean-square error in a change, were: density 1% low and 5% (45 cases); Young's modulus 18% low and 21% (29 cases); index 1% high and 3% (34 cases); dielectric constant κ 3% low and 37% (76 cases); Tauc gap 13% low and 23% (31 cases, and 1 with no value). Over amorphous materials of all sorts, they were 1% high and 2% for 50 bond lengths, and 1% high and 13% for 53 coordination numbers. No formation energy or thermal conductivity was compared.", "properties": {"density": {"bar": "met", "least_change_taken_as_resolved": "12%"}, "Young's modulus": {"bar": "missed, with an error in a change of 21% (23% among films), against a bar of 11% and 64% for predicting no change", "least_change_taken_as_resolved": "26%"}, "refractive index": {"bar": "missed, with an error in a change of 4.1% among films, against a bar of 3.5% and 19% for predicting no change", "least_change_taken_as_resolved": "7%"}, "dielectric constant κ": {"bar": "missed, with an error in a change of 37% (45% among films), against a bar of 15% and 90% for predicting no change", "least_change_taken_as_resolved": "57%"}, "Tauc gap": {"bar": "missed, with an error in a change of 23%, against a bar of 9% and 39% for predicting no change", "least_change_taken_as_resolved": "26%"}, "mean bond length": {"bar": "missed, with an error in a change of 2.7% among films, against a bar of 2% and 22% for predicting no change", "least_change_taken_as_resolved": "4%"}, "mean coordination number": {"bar": "missed, with an error in a change of 13% (15% among films), against a bar of 10% and 69% for predicting no change", "least_change_taken_as_resolved": "17%"}}}, "atoms_in_the_cell": {"B": 25, "Mg": 22, "N": 11, "O": 43}, "density_g_per_cm3": 2.531, "youngs_modulus_gpa": 89.97, "mean_coordination": 3.936, "mean_bond_length_angstrom": 1.787, "formation_energy_ev_per_atom": -2.367, "bulk_modulus_gpa": 76.497, "shear_modulus_gpa": 34.498, "failures": [], "structure_from_the_learned_potential": {"cubic_cell_side_angstrom": 10.314, "positions_angstrom": {"B": [[1.227, 6.768, 8.16], [2.525, 2.925, 1.496], [9.649, 1.576, 10.282], [7.239, 7.715, 2.45], [1.016, 6.857, 3.752], [3.197, 0.044, 7.683], [6.961, 4.036, 9.333], [0.373, 2.954, 5.994], [5.898, 9.636, 1.375], [6.958, 5.306, 1.126], [0.795, 6.767, 0.188], [5.309, 5.851, 9.494], [3.674, 6.657, 3.863], [6.278, 1.603, 8.799], [9.683, 0.725, 6.547], [1.926, 8.709, 3.647], [9.715, 8.3, 2.672], [5.143, 4.53, 7.182], [7.889, 0.044, 8.172], [7.411, 1.913, 4.944], [3.545, 10.19, 4.617], [6.724, 4.278, 5.128], [9.626, 1.464, 4.09], [3.577, 2.463, 7.433], [7.818, 8.246, 7.464]], "Mg": [[1.764, 2.072, 4.122], [5.465, 10.155, 6.684], [10.006, 4.551, 9.437], [6.494, 10.066, 3.917], [8.836, 5.463, 3.049], [3.124, 7.958, 6.035], [4.697, 2.306, 5.153], [1.198, 5.082, 6.509], [2.104, 5.197, 2.144], [5.289, 8.7, 8.981], [5.666, 5.493, 3.388], [8.559, 9.581, 0.253], [0.918, 0.166, 1.677], [2.98, 4.592, 9.194], [0.36, 9.437, 8.503], [8.32, 3.031, 7.367], [6.709, 7.013, 5.537], [7.6, 2.229, 2.009], [3.796, 0.418, 2.013], [10.231, 8.159, 5.846], [3.639, 7.648, 1.177], [1.692, 1.71, 9.514]], "N": [[8.195, 1.42, 3.846], [6.218, 2.888, 8.954], [1.398, 7.103, 6.809], [2.378, 7.247, 4.008], [0.388, 8.196, 3.736], [8.441, 9.039, 8.53], [6.437, 0.281, 8.583], [10.146, 1.702, 5.483], [6.345, 5.116, 10.149], [3.817, 1.158, 6.958], [8.604, 1.041, 7.438]], "O": [[4.7, 5.231, 8.326], [6.646, 6.437, 1.896], [3.885, 9.126, 7.556], [1.549, 3.459, 5.475], [9.812, 9.163, 1.676], [7.398, 5.388, 4.476], [4.7, 6.976, 9.882], [5.868, 0.477, 2.137], [0.852, 7.579, 9.256], [2.311, 9.568, 4.813], [2.421, 9.28, 2.416], [4.731, 9.327, 0.724], [3.553, 1.117, 3.983], [0.499, 5.643, 3.48], [2.417, 3.314, 2.783], [8.66, 7.393, 2.654], [3.966, 6.123, 2.612], [0.115, 0.41, 10.095], [10.11, 3.719, 6.974], [8.196, 4.254, 8.865], [8.409, 1.351, 0.493], [2.62, 3.95, 0.603], [4.346, 3.492, 6.736], [4.565, 6.624, 4.884], [0.244, 1.324, 3.103], [2.491, 1.572, 1.091], [2.137, 0.103, 8.506], [6.404, 8.223, 7.263], [2.731, 2.889, 8.373], [5.67, 3.765, 4.285], [6.206, 4.945, 6.467], [1.919, 6.801, 0.941], [7.601, 3.167, 5.542], [1.365, 5.404, 8.532], [6.658, 8.129, 3.652], [0.058, 9.882, 6.605], [4.675, 9.516, 4.902], [6.335, 1.153, 5.354], [7.683, 4.31, 1.757], [7.028, 8.815, 1.346], [8.462, 7.602, 6.434], [10.311, 2.723, 10.015], [10.07, 5.973, 0.451]]}}, "structure_relaxed_by_dft": {"cubic_cell_side_angstrom": 10.262, "positions_angstrom": {"B": [[1.213, 6.755, 8.162], [2.537, 2.905, 1.5], [9.577, 1.595, 10.26], [7.212, 7.676, 2.441], [1.033, 6.799, 3.756], [3.153, 0.062, 7.621], [6.9, 4.042, 9.264], [0.396, 2.931, 5.964], [5.902, 9.634, 1.357], [6.896, 5.295, 1.091], [0.756, 6.757, 0.231], [5.255, 5.856, 9.415], [3.685, 6.602, 3.867], [6.214, 1.608, 8.74], [9.62, 0.716, 6.514], [1.92, 8.654, 3.653], [9.679, 8.234, 2.665], [5.104, 4.517, 7.107], [7.832, 0.054, 8.138], [7.396, 1.869, 4.935], [3.534, 10.132, 4.588], [6.729, 4.236, 5.077], [9.592, 1.432, 4.048], [3.514, 2.478, 7.349], [7.784, 8.178, 7.445]], "Mg": [[1.769, 2.024, 4.118], [5.43, 10.095, 6.645], [9.924, 4.554, 9.425], [6.475, 10.008, 3.904], [8.823, 5.393, 2.977], [3.137, 7.916, 6.012], [4.673, 2.293, 5.097], [1.239, 5.038, 6.523], [2.122, 5.158, 2.164], [5.251, 8.679, 8.935], [5.667, 5.442, 3.349], [8.552, 9.538, 0.257], [0.945, 0.152, 1.652], [2.958, 4.6, 9.167], [0.347, 9.393, 8.456], [8.285, 3.048, 7.332], [6.683, 6.95, 5.519], [7.459, 2.175, 2.014], [3.799, 0.428, 1.995], [10.177, 8.071, 5.828], [3.596, 7.633, 1.189], [1.664, 1.73, 9.459]], "N": [[8.162, 1.35, 3.834], [6.159, 2.9, 8.851], [1.414, 7.082, 6.815], [2.39, 7.191, 4.03], [0.397, 8.137, 3.732], [8.391, 8.997, 8.499], [6.376, 0.278, 8.552], [10.108, 1.684, 5.445], [6.276, 5.117, 10.069], [3.756, 1.171, 6.876], [8.547, 1.058, 7.413]], "O": [[4.649, 5.237, 8.237], [6.601, 6.43, 1.861], [3.857, 9.098, 7.52], [1.586, 3.429, 5.454], [9.805, 9.088, 1.659], [7.394, 5.35, 4.424], [4.624, 6.969, 9.816], [5.873, 0.543, 2.116], [0.822, 7.573, 9.252], [2.287, 9.54, 4.804], [2.444, 9.206, 2.401], [4.721, 9.307, 0.735], [3.563, 1.1, 3.929], [0.516, 5.584, 3.457], [2.438, 3.278, 2.795], [8.622, 7.335, 2.649], [3.965, 6.082, 2.603], [0.098, 0.427, 10.043], [10.082, 3.696, 6.946], [8.142, 4.27, 8.813], [8.334, 1.348, 0.508], [2.636, 3.942, 0.618], [4.286, 3.504, 6.639], [4.584, 6.556, 4.884], [0.265, 1.328, 3.054], [2.487, 1.558, 1.069], [2.091, 0.128, 8.446], [6.369, 8.206, 7.197], [2.696, 2.912, 8.314], [5.679, 3.704, 4.217], [6.196, 4.905, 6.414], [1.896, 6.752, 0.964], [7.6, 3.135, 5.505], [1.325, 5.387, 8.54], [6.631, 8.091, 3.648], [0.017, 9.803, 6.553], [4.651, 9.436, 4.871], [6.299, 1.131, 5.34], [7.586, 4.267, 1.722], [7.025, 8.81, 1.348], [8.437, 7.47, 6.459], [10.252, 2.746, 10.02], [9.96, 5.976, 0.489]]}}, "run_times": ["melt and quench on the learned potential PET-MAD-S 1.6 (with VASP's single points, to correct its pressure), 6 runs (99 to 103 atoms): 5,793 to 6,206 s each on 4 vCPUs (AMD EPYC).", "r²SCAN+rVV10 relaxation in VASP, 6 runs (99 to 103 atoms): 186 to 431 s each on 16 vCPUs (AMD EPYC).", "r²SCAN response to a field in VASP, 4 runs (99 to 103 atoms): 377 to 859 s each on 16 vCPUs (AMD EPYC, Intel Xeon).", "r²SCAN+rVV10 force constants in VASP, 4 runs (99 to 103 atoms): 336 to 541 s each on 16 vCPUs (AMD EPYC).", "r²SCAN+rVV10 elastic constants in VASP, 6 runs (99 to 103 atoms): 519 to 1,370 s each on 16 vCPUs (AMD EPYC, Intel Xeon).", "HSE06 levels in VASP, 4 runs (99 to 103 atoms): 72 to 138 s each on 16 vCPUs (AMD EPYC, Intel Xeon).", "r²SCAN optical spectrum in VASP, 4 runs (99 to 103 atoms): 350 to 516 s each on 16 vCPUs (AMD EPYC)."]}